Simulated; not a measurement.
{"formula": "Li3Al2RhO6", "space_group": "C2/m", "property": "effective masses", "method": {"name": "r²SCAN without spin–orbit coupling or phonons, as the bare bands' conductivity masses, averaged over each edge's carriers at 300 K", "program": "The DFT code and BoltzTraP2 26.3.1"}, "notes": ["A carrier's mass is the harmonic mean over directions.", "The distance to the next band is the least at one k-point, among the states within 0.1 eV of the edge.", "Coordinates of k are in the reciprocal axes of the conventional cell.", "The remaining notes are on the crystal's structure and ground state.", "In our tests on compounds of Rh, Ir, Pd, Pt or Au with oxygen or a halogen, the gap in r²SCAN was typically 30 to 50% narrower than HSE06's, which may itself be too wide."], "caution": "Some of these results are doubtful; see the notes after them.", "structure": {"cell": {"a": 4.969, "b": 8.612, "c": 5.03, "beta": 109.29}, "sites": [["Li", "2a", 0, 0, 0], ["Li", "4g", 0, 0.3358, 0], ["Al", "4h", 0, 0.167, 0.5], ["Rh", "2d", 0, 0.5, 0.5], ["O", "4i", 0.2201, 0, 0.7217], ["O", "8j", 0.2492, 0.1769, 0.2801]], "relaxed_in": "r²SCAN", "starting_structure": "a calculated one, made by putting other elements into a structure from the Materials Project or the Crystallography Open Database and relaxing it with the learned potential PET-OMat"}, "values": {"electron_mass_mₑ": 3.4, "electron_masses_by_direction_mₑ": {"at 9° from a": 1.9, "along b": 4.9, "at 9° from the normal to the ab plane": 6.2}, "electron_density_of_states_mass_mₑ": 5.5, "effective_density_of_conduction_states_at_300_K_per_cm3": 3.3e+20, "conduction_bottom_at": "near k = (0.35, 0, −0.26)", "distance_to_the_next_conduction_band_eV": 0.06, "hole_mass_mₑ": 5.1, "hole_masses_by_direction_mₑ": {"at 6° from [101]": 3.9, "along b": 4.5, "at 5° from [10−1]": 9.2}, "hole_density_of_states_mass_mₑ": 9.6, "effective_density_of_valence_states_at_300_K_per_cm3": 7.4e+20, "valence_top_at": "zone-boundary point k = (0.5, 0.5, 0)", "distance_to_the_next_valence_band_eV": 0.04}, "ground_state": {"method": "r²SCAN", "program": "dft", "energy_above_hull_meV_per_atom": 0, "magnetic_order": "none"}, "notes_on_the_results": {"on_the_method": {"known_error": "We have no test on bands as narrow as its electrons' and holes', whose masses depend strongly on the functional, and whose real carriers often hop as small polarons."}}, "run_times": {"this_property": ["r²SCAN single point with band energies, 2 runs (12 atoms, 100 k-points): 7 s (bands at 1 k-point) and 23 s (bands at 159 k-points) on 4 vCPUs (Intel Xeon).", "r²SCAN single point with band energies, 4 runs (12 atoms, 100 k-points): from 5 s (bands at 287 k-points) to 8 s (bands at 320 k-points) on 16 vCPUs (Intel Xeon), summing to 29 s.", "BoltzTraP2, band interpolation and Boltzmann transport (12 atoms, 5 bands, 572 irreducible k-points): 11 s on 4 vCPUs (AMD EPYC).", "Together these used 10 vCPU-minutes."]}}